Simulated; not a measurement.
{"film": "Rh", "face": "Rh(100)", "precursor": "Rh(EtCp)(cod)", "co_reactants": ["N2H4"], "abbreviations": {"EtCpH": "1-ethylcyclopentadiene, C7H10", "EtCp": "ethylcyclopentadienyl, C7H9", "cod": "1,5-cyclooctadiene, C8H12"}, "about": "A calculated cycle of thermal atomic layer deposition (ALD), in growth on one face of the film itself, so it says nothing of nucleation on another material. Its values are calculated, and use a measurement only where they say so. The precursor and the process may never have been tried, and volatility wasn't calculated. * marks an adsorbed species, (g) a gas and (s) a solid. Formulas show which atoms are joined, and no multiple bonds.", "caveat": "In rev-vdW-DF2's tests of this slab with Cl, CO and an adatom, a finer k-mesh than the energies' moved an energy of adsorption by up to 0.01 eV (0.6%), a wider cell (where the site was the same) by 0.007 eV (0.4%), and more held layers by 0.02 eV (1.1%), where the percentages are of those energies' mean size.", "series": ["Thermal ALD on Rh(100) with N2H4, in which the metal's precursor changes", "Thermal ALD on Rh(100) from Rh(EtCp)(cod), in which the co-reactant changes", "Thermal ALD from Rh(EtCp)(cod) and N2H4, in which the film or its face changes"], "conditions": "Rh(EtCp)(cod) at 10 Pa for 2 s, then N2H4 at 100 Pa for 10 s, each followed by 5 s in vacuum.", "method": {"slab": "The slab was cut from the crystal at rev-vdW-DF2's lattice (a = 3.811 Å), and is 7.6 Å thick, with its lowest 60% of atoms held. In rev-vdW-DF2 its surface energy is 14% above that of the lowest face that was tried, (111).", "dft": "Plane-wave PAW DFT in our DFT code. Each adsorbed fragment and each step was calculated alone on a slab about 11 to 14 Å wide. Learned potentials proposed poses and paths, and rev-vdW-DF2 gave the structures and the adsorbates' harmonic vibrations. r²SCAN+rVV10, optB88-vdW and RPBE are single points on those. optB88-vdW is close kin to rev-vdW-DF2, so their agreement shows little. RPBE has no dispersion, and can leave a molecule unbound on those structures, which acts as a false barrier to its landing, so its kinetics means little for bulky precursors.", "network": "The steps were listed by rule: the loss of each ligand, the scissions of small fragments, chosen transfers of H and of ligands, and the ways to volatile products. A step outside that list may be faster. A metal complex or silane that any of our cycles doses is taken only in the pose in which it lands, even where a step makes it on the face. Some have a form that is lower by 0.2 to about 2 eV, so such a step can be far too slow. A larger ligand breaks down only by the one or two routes that a rough search with the learned potential PET-MAD found easiest, and takes H in one order. That choice matters: for one Ru precursor, adding other cycles' carbon fragments cut the growth 7 to 600 times, and the precursor's own deposition thousands of times.", "rates": "Harmonic transition-state theory, on the adsorbates' own modes less a saddle's lowest, with those under 50 cm⁻¹ raised to that, and ideal gases with their full entropy. There's no tunnelling, and equivalent paths count once. Diffusion and a molecule's landing in its adsorbed state are assumed to have no barrier. An atom joins or leaves a solid, with no barrier, as a bare adatom. On a flat face a lone one usually lies well above the solid, so the last ligand may leave more easily at a real step or island. A metal atom can also do so with one of the face's O, as at a kink, and in a further run with one halogen. Either can give etching, which may or may not be real. Where DFT's layers of a compound film's own elements, or of Al or Zn, gather into islands, atoms also pass straight between those and the solids, which can speed etching as well as growth, though a step's values are a lone adatom's. Other atoms first have to leave theirs.", "simulation": "Our own mean-field rate equations, with 15 sites a nm² and nothing fitted to measurements, ran from the clean face for up to 100 cycles. Residues can go on building up for thousands, so even a growth that isn't marked as still changing may later fall, or stop. By-products never return, one with a metal, Si or B but no C or H leaves no faster than its vapour pressure in that functional allows (where it isn't also a reactant, and the calculated solids and 100 Pa of O2 can make it up; RPBE's is often many powers of ten above the others', and can give false etching), and the face keeps its structure. In a cycle, residues stay on top and block the face, and a solid that their chemical potentials favour is only noted. The precursor was also run by itself, on the steps that all its cycles on this face share, and once more with its metal's carbides, nitrides, oxides and phosphides free to grow and one atomic layer of the film within reach. Any carbon of its own can also become graphite, with no barrier, in a third such run, and in no other. In those three its own O, and its N except on a nitride, are crowded as its other fragments are. No other solid has a surface of its own, so the model can miss the growth of an oxide that ends a real window. The cycles ended sooner only where they repeated exactly, or were very slow to integrate. Any others are marked as still changing if their deposit varied by over 5% plus 0.005 atoms a nm² in the last 30, unless they swing. A swing's mean can depend on the time steps. Bare foreign adatoms that are under 1e-20 a site name no solid, unless the face also holds islands of them, or bare carbon chains.", "crowding": "A fragment's binding weakens as in DFT's layers of it, or of one with the same two or more atoms other than H, and steeply beyond the densest, which a small cell can make too sharp for a large ligand. Any other, and NH3, is raised by the layer's spreading pressure times its van der Waals footprint, and if it's volatile by at most its binding. Any attraction in DFT's layers is left out, unless single atoms gather into islands. A gas with a calculated vapour pressure counts as volatile above 1e-4 Pa, a sharp switch that can itself start or stop the growth. Only this cycle's own layers lend their curves, so another cycle on this face may crowd the same fragment differently. A molecule that may lie on top of the layer takes almost no room, so one that evaporates slowly can pile up past a layer. A metal complex's saddle is raised as its reactants are, and any other by the mean of its two sides. There are no hydrogen bonds between unlike species, so NH3 and H2O are hindered too much. In 5678 of our rev-vdW-DF2 calculations of a fragment or a saddle in a layer of another, made after this rule was chosen, the mean rise was 0.52 eV, and 0.80 eV by this rule, whose mean error was 0.50 eV (77% of the rises' mean size). 40% of those layers were of O, CO, Cl or F, and 75% on pure metals. A full layer can jam, since a step's products need their whole size in it, which can give a false lack of growth. Growth can be very sensitive to those sizes: making one residue 7% smaller cut one cycle's a hundredfold, and giving fragments that differ only in H their own sizes, in place of one, moved some onsets by over 200 K, in several functionals alike. The model also assumes that H crowds only H, that bare metal atoms crowd only each other, that a co-reactant's own O, N, halogen, Si, B, Al or Zn species crowd only each other (but for O beside a halide or oxide precursor), and that all the rest crowd each other. In DFT's layers those groups do crowd each other. The assumption stands in for a real layer's defects and for reactions on top of it, so the groups' amounts can add up to more than a real face holds. One further run has a single group. Where a layer was calculated in two cells, and its lone fragment binds more strongly in the wider one than in the narrower, that gain is left out, as is any smaller repulsion."}, "checks_against_measurements": ["This model missed our pass mark against published processes (70% of each outcome right, and temperatures within 50 K, better than guessing their median and 75% in order). So did an earlier version, whose cases guided its changes. It ran at its own doses, on flat faces, and is fitted to no case, but wasn't built blind to any. Growth counted, self-limited or not, at any temperature that the paper tried, unless one foreign solid stayed favoured. The figures are rev-vdW-DF2's. Its new cases are too few for a pass. Of 6 processes that grew the metal, it grew it in 3, but all of those are just old cases with one more dose. In 6 that grew an oxide or a nitride, it grew no metal, but nothing else either. For 7 precursors, its temperatures of decomposition were a mean 219 K from the published ones (42% of the absolute temperature; +162 K with its sign), or 120 K (23%; +40 K) if their carbon can become graphite, against 85 K for guessing their median. Many of the published ones are only upper bounds, and one is disputed. On the old cases, which are no test of the changes, it grew the metal in 19 of the 24 that did (RPBE in 4, and rev-vdW-DF2 in 2 if every adsorbate crowds every other), and wrongly in 3 of the 11 that didn't. It was off by 78 K (16%; +58 K) in 18 lowest reported temperatures of growth, against 47 K for guessing, and by 267 K (50%; +255 K) in 8 of decomposition, or 126 K (24%; +37 K) with graphite, against 86 K. Temperatures outside 50 to 650 °C count as those ends, and without graphite 9 of the 15 precursors didn't decompose below 650 °C. Most of the processes that grew the metal burn the ligands of Ru, Rh or Ir, and none confirms the model's growth from a chloride, or of a silicide or an aluminide.", "The model also missed our pass mark on published processes for Co, Cu, Ni, Pt, W and four nitrides, with no silicide or aluminide among them. They were listed beforehand, but the model was then changed after runs on closely related cycles, and a few weren't calculated. In rev-vdW-DF2 it grew the metal in 13 of 15 that did (7 if every adsorbate crowds every other, and 4 in RPBE), though two of those were only a Cu precursor's own decomposition. The count stayed at 13 until more of nitrogen's steps were added, which made it 14, but that came after these results had been seen, so the gain is no test. It grew the metal in just 2 of 12 more that had been set aside as poorer tests. It grew a conducting nitride in 2 of 10 that did, and only from 450 °C. Of 28 that gave an oxide, another nitride or nothing, it wrongly grew the conductor in 11 (4 with that crowding), and nothing in 14. With O₂ or O₃ as the only co-reactant, all 12 processes of Co, Cu, Ni and W really gave oxides, but it gave the metal in 7. It was off by a mean 122 K (23% of the absolute temperature; +89 K with its sign) in 11 lowest reported temperatures of growth, most of all on the nitrides, against 79 K for guessing their median. In 11 temperatures of decomposition, many only bounds and none on Cu or Ni, it was off by 264 K (51%; +264 K), or 135 K (26%; +84 K) with graphite, against 66 K. Those figures count as 650 °C the 2 that didn't grow below that, and the 7 that didn't decompose (1 with graphite).", "Against the tabulated enthalpies of 26 whole reactions of 12 precursors (halides, carbonyls and RuO₄), for each molecule of precursor, the mean absolute error was 1.57 eV (47% of the mean size) in rev-vdW-DF2, 1.59 (47%) in r²SCAN+rVV10, 1.94 (57%) in optB88-vdW and 1.76 (52%) in RPBE. Every one was too far uphill in every method, so the methods' spread doesn't show this error. VASP repeated three of them in all but RPBE, and was a further 0.05 to 0.36 eV uphill (2% to 13% of the error). In rev-vdW-DF2, 93 differences between them of over 0.3 eV (5.1 on average) were 15% off, and 95% had the right sign. So rev-vdW-DF2 missed our pass mark (0.5 eV and 15%). For 3 that burn two precursors' ligands, the mean absolute error was 5.53 eV (8.9% of the mean size) in rev-vdW-DF2, 4.46 (7.1%) in r²SCAN+rVV10, 5.67 (9.1%) in optB88-vdW and 4.88 (7.8%) in RPBE. So rev-vdW-DF2 missed our pass mark (the same).", "Against 15 barriers of small molecules on Ru, Rh, Ir and NiAl, derived from measurements (three are those of functionals that match molecular beams, one of them RPBE), the mean absolute error was 0.41 eV (46% of the mean size) in rev-vdW-DF2, 0.50 (55%) in r²SCAN+rVV10, 0.35 (39%) in optB88-vdW and 0.16 (18%) in RPBE. On average rev-vdW-DF2 put the 7 from the gas 0.56 eV (77%) too low, the 5 splittings on the surface 0.29 eV (31%) too low and the 3 recombinations 0.28 eV (22%) too high. In rev-vdW-DF2, 29 differences between them of over 0.2 eV (0.87 on average) were 58% off, and 86% had the right sign. So rev-vdW-DF2 missed our pass mark (0.2 eV and 25%, with differences under 50% off and 85% right in sign). RPBE met it. Trends between faces are barely tested. No measured case had a halogen, a precursor or a large ligand, or was on Mo or a silicide.", "Against 9 binding energies of H, O and small molecules on Ru, Rh and Ir, derived from measurements, the mean absolute error was 0.33 eV (29% of the mean size) in rev-vdW-DF2, 0.49 (43%) in r²SCAN+rVV10, 0.33 (29%) in optB88-vdW and 0.29 (25%) in RPBE. In rev-vdW-DF2, all of them were too strong. RPBE's error is mostly that of NH₃ and two alkanes, which it binds too weakly or not at all. In rev-vdW-DF2, 7 differences between them of over 0.2 eV (0.61 on average) were 25% off, and 100% had the right sign. So rev-vdW-DF2 missed our pass mark (0.2 eV and 25%, with differences under 50% off and 85% right in sign). Trends between faces are barely tested. No measured case had a halogen, a precursor or a large ligand, or was on Mo or a compound."], "this_network": {"fragments": 109, "steps": {"with a saddle": 135, "with no saddle on their lowest proposed path": 1, "with an estimated top": 6}, "layers": 13}, "how_steps_are_given": "Each functional's list is the reaction energy and the barrier (electronic, in eV), and log10 of the rate constant per second at 200, 300 and 400 °C. All are for the bare face, and count from reactants that lie apart, so crowding changes them. A rate is the constant times each reactant's coverage, and a landing's is for one site at its dose's pressure. The bonds and the prefactor are rev-vdW-DF2's, and the prefactor goes with the electronic barrier at 300 °C. The lists of fastest steps rank only scissions, chosen transfers and desorption, and not additions or most other reverse steps, which may be faster.", "cycle": {"simulation": "rev-vdW-DF2's at 400 °C", "outcome": "self-limited growth, with solid C favoured", "its mean cycle's balance for each Rh atom, to two figures, without traces but with side reactions, which an endless supply of gas can make huge": "Rh(EtCp)(cod)(g) + 460000 N2H4(g) → Rh(s) + 0.33 NHNH(g) + 15 HCN(g) + 920000 H2(g) + 460000 N2(g) + 260 NH3(g)", "route": "One closed route along that cycle's net flows, for one unit of Rh. Others run beside it, so its net reaction needn't be the balance.", "net": {"reaction": "Rh(EtCp)(cod)(g) + 15/2 N2H4(g) → Rh(s) + 15 HCN(g) + 18 H2(g)", "electronic energy, and free energy at 200, 300 and 400 °C with each gas at 1 bar, in eV": {"rev-vdW-DF2": [18.93, -2.66, -6.14, -9.66], "r²SCAN+rVV10": [21.56, -0.04, -3.51, -7.03], "optB88-vdW": [17.34, -4.25, -7.72, -11.25], "RPBE": [15.56, -6.04, -9.51, -13.03]}, "agreement": "The functionals agree on the sign at 300 °C, where they differ by up to 6.00 eV, or 89% of its mean size.", "by_other_methods": {"about": "Enthalpy at 298 K, partly from measurement. The gases and the solid's free atoms are in each method, in Gaussians, with rev-vdW-DF2's vibrations. The atoms condense by their elements' measured enthalpies of sublimation (CRC Handbook, 2000), and a compound forms from its elements in rev-vdW-DF2. It has no spin–orbit coupling, whose lowering of a heavy atom would put deposition further downhill. No rate or simulation uses it. Against the tabulated enthalpies of 12 reductions of gaseous halides and oxides by H₂, the mean absolute error was 0.46 eV (20% of the mean size) in ωB97M-V, 0.55 (23%) in ωB97M(2) and 0.35 (15%) in CCSD(T). So ωB97M-V missed our pass mark (0.5 eV and 15%). On the 26 reactions by which the slabs' methods were checked, the mean absolute error was 0.72 eV (21% of the mean size) in ωB97M-V, 0.85 (25%) in ωB97M(2) and 0.32 (9.4%) in CCSD(T). On the 3 that burn ligands, the mean absolute error was 1.68 eV (2.7% of the mean size) in ωB97M-V, 1.68 (2.7%) in ωB97M(2) and 0.32 (2.1%) in CCSD(T) (on the 1 that gave a value). No scored case had Rh or Ir.", "enthalpy_at_25_°C_eV": {"CCSD(T)": 11.38, "ωB97M-V": 13.3, "ωB97M(2)": 12.49}}}, "doses": [{"dose": "Rh(EtCp)(cod)", "sum": "Rh(EtCp)(cod)(g) → Rh(s) + CCCHCHCC* + 19/2 H2(g) + 9 C*", "steps": [{"step": "Rh(EtCp)(cod)(g) → Rh(EtCp)(cod)*", "rev-vdW-DF2": [-1.96, 0.0, 3.7, 3.6, 3.6], "r²SCAN+rVV10": [-2.43, 0.0, 3.7, 3.6, 3.6], "optB88-vdW": [-1.99, 0.0, 3.7, 3.6, 3.6], "RPBE": [0.12, 0.12, -2.2, -2.0, -1.7]}, {"step": "Rh(EtCp)(cod)* → Rh(cyclo[CH2CH2CHCHCH2CHCHCH])(EtCp)* + H*", "note": "Its top is the highest of several saddles.", "rev-vdW-DF2": [-1.99, 0.0, 13.0, 13.1, 13.1], "r²SCAN+rVV10": [-2.34, 0.0, 13.0, 13.1, 13.1], "optB88-vdW": [-1.76, 0.0, 13.0, 13.1, 13.1], "RPBE": [-0.74, 0.31, 10.9, 11.1, 11.3], "bonds_at_the_saddle": "C–H 1.46 Å", "log10_prefactor": 13.1}, {"step": "Rh(cyclo[CH2CH2CHCHCH2CHCHCH])(EtCp)* → Rh(EtCp)* + cyclo[CH2CH2CHCHCH2CHCHCH]*", "note": "Its top is the highest of several saddles.", "rev-vdW-DF2": [-0.46, 0.61, 5.0, 6.2, 7.0], "r²SCAN+rVV10": [-0.43, 0.5, 6.1, 7.1, 7.8], "optB88-vdW": [-0.64, 0.56, 5.5, 6.6, 7.4], "RPBE": [-0.96, 1.07, 0.1, 2.1, 3.6], "bonds_at_the_saddle": "Rh–C 2.53 Å", "log10_prefactor": 11.5}, {"step": "cyclo[CH2CH2CHCHCH2CHCHCH]* → cyclo[CH2CHCHCH2CHCHCHCH]* + H*", "rev-vdW-DF2": [-0.61, 0.24, 10.9, 11.1, 11.3], "r²SCAN+rVV10": [-0.73, 0.2, 11.3, 11.5, 11.7], "optB88-vdW": [-0.52, 0.33, 10.0, 10.4, 10.7], "RPBE": [-0.4, 0.37, 9.5, 10.0, 10.3], "bonds_at_the_saddle": "C–H 1.33 Å", "log10_prefactor": 13.3}, {"step": "cyclo[CH2CHCHCH2CHCHCHCH]* → cyclo[CH2CHCHCHCHCHCHCH]* + H*", "rev-vdW-DF2": [-0.48, 0.59, 7.3, 8.3, 9.0], "r²SCAN+rVV10": [-0.57, 0.58, 7.3, 8.3, 9.0], "optB88-vdW": [-0.46, 0.62, 6.9, 8.0, 8.7], "RPBE": [-0.44, 0.61, 7.1, 8.1, 8.8], "bonds_at_the_saddle": "C–H 1.22 Å", "log10_prefactor": 13.4}, {"step": "cyclo[CH2CHCHCHCHCHCHCH]* → cyclo[CCHCH2CHCHCHCHCH]* + H*", "rev-vdW-DF2": [0.23, 0.68, 7.5, 8.5, 9.2], "r²SCAN+rVV10": [0.16, 0.65, 7.7, 8.7, 9.4], "optB88-vdW": [0.34, 0.79, 6.3, 7.5, 8.4], "RPBE": [0.39, 0.83, 5.8, 7.1, 8.0], "bonds_at_the_saddle": "C–H 1.66 Å", "log10_prefactor": 14.4}, {"step": "Rh(EtCp)* → Rh(cyclo[C(CHCH3)CHCHCHCH])* + H*", "rev-vdW-DF2": [-0.61, 0.84, 5.9, 7.1, 8.0], "r²SCAN+rVV10": [-0.8, 0.86, 5.6, 6.9, 7.8], "optB88-vdW": [-0.47, 0.88, 5.4, 6.7, 7.7], "RPBE": [0.17, 1.08, 3.3, 5.0, 6.2], "bonds_at_the_saddle": "C–H 1.84 Å", "log10_prefactor": 14.4}, {"step": "cyclo[CCHCH2CHCHCHCHCH]* → cyclo[CCCH2CHCHCHCHCH]* + H*", "rev-vdW-DF2": [-0.15, 0.46, 9.4, 10.0, 10.5], "r²SCAN+rVV10": [-0.19, 0.47, 9.3, 10.0, 10.4], "optB88-vdW": [-0.09, 0.53, 8.6, 9.4, 10.0], "RPBE": [-0.04, 0.57, 8.2, 9.1, 9.7], "bonds_at_the_saddle": "C–H 1.56 Å", "log10_prefactor": 14.1}, {"step": "Rh(cyclo[C(CHCH3)CHCHCHCH])* → Rh* + cyclo[C(CHCH3)CHCHCHCH]*", "note": "Its top is the highest of several saddles.", "rev-vdW-DF2": [-0.13, 0.61, 6.6, 7.6, 8.4], "r²SCAN+rVV10": [-0.14, 0.65, 6.2, 7.3, 8.1], "optB88-vdW": [-0.17, 0.61, 6.5, 7.6, 8.4], "RPBE": [-0.12, 0.74, 5.2, 6.5, 7.4], "bonds_at_the_saddle": "Rh–C 2.29 Å", "log10_prefactor": 13.0}, {"step": "cyclo[CCCH2CHCHCHCHCH]* → cyclo[CCCH2CHCCHCHCH]* + H*", "rev-vdW-DF2": [0.03, 0.52, 8.7, 9.5, 10.1], "r²SCAN+rVV10": [-0.04, 0.5, 9.0, 9.7, 10.2], "optB88-vdW": [0.61, 7.8, 8.7, 9.4], "RPBE": [0.61, 7.9, 8.8, 9.4], "bonds_at_the_saddle": "C–H 1.62 Å", "log10_prefactor": 14.1}, {"step": "cyclo[CCCH2CHCCHCHCH]* → cyclo[CCCHCHCCHCHCH]* + H*", "rev-vdW-DF2": [0.09, 1.0, 4.4, 5.9, 7.1], "r²SCAN+rVV10": [-0.01, 0.99, 4.5, 6.1, 7.2], "optB88-vdW": [0.13, 1.1, 3.3, 5.1, 6.3], "RPBE": [0.18, 1.12, 3.1, 4.9, 6.1], "bonds_at_the_saddle": "C–H 1.57 Å", "log10_prefactor": 14.7}, {"step": "cyclo[CCCHCHCCHCHCH]* → CHCHCCCHCHCCH*", "rev-vdW-DF2": [-1.08, 0.87, 5.2, 6.7, 7.8], "r²SCAN+rVV10": [-1.11, 0.93, 4.6, 6.2, 7.3], "optB88-vdW": [-1.09, 0.92, 4.7, 6.2, 7.4], "RPBE": [-1.14, 0.95, 4.3, 6.0, 7.2], "bonds_at_the_saddle": "C–C 1.91 Å", "log10_prefactor": 14.4}, {"step": "cyclo[C(CHCH3)CHCHCHCH]* → cyclo[C(CHCH2)CHCHCHCH]* + H*", "rev-vdW-DF2": [-0.33, 0.39, 9.8, 10.3, 10.7], "r²SCAN+rVV10": [-0.42, 0.36, 10.1, 10.6, 10.9], "optB88-vdW": [-0.26, 0.49, 8.8, 9.5, 9.9], "RPBE": [-0.12, 0.58, 7.8, 8.7, 9.2], "bonds_at_the_saddle": "C–H 1.48 Å", "log10_prefactor": 13.8}, {"step": "cyclo[C(CHCH2)CHCHCHCH]* → cyclo[C(CHCH)CHCHCHCH]* + H*", "rev-vdW-DF2": [0.02, 0.51, 8.8, 9.5, 10.0], "r²SCAN+rVV10": [-0.06, 0.47, 9.1, 9.8, 10.2], "optB88-vdW": [0.1, 0.6, 7.8, 8.7, 9.3], "RPBE": [0.15, 0.63, 7.4, 8.4, 9.0], "bonds_at_the_saddle": "C–H 1.62 Å", "log10_prefactor": 13.9}, {"step": "cyclo[C(CHCH)CHCHCHCH]* → CHCHCHCHCCHCH*", "rev-vdW-DF2": [0.38, 1.03, 2.5, 4.4, 5.7], "r²SCAN+rVV10": [0.31, 1.04, 2.4, 4.3, 5.6], "optB88-vdW": [0.37, 1.08, 2.0, 4.0, 5.3], "RPBE": [0.39, 1.07, 2.1, 4.1, 5.4], "bonds_at_the_saddle": "C–C 2.01 Å", "log10_prefactor": 13.4}, {"step": "CHCHCCCHCHCCH* → CHCCHCHCC* + C2H2*", "rev-vdW-DF2": [-0.47, 1.02, 2.9, 4.8, 6.1], "r²SCAN+rVV10": [-0.67, 1.02, 2.9, 4.8, 6.1], "optB88-vdW": [-0.37, 1.11, 2.0, 4.0, 5.4], "RPBE": [-0.35, 1.03, 2.9, 4.7, 6.0], "bonds_at_the_saddle": "C–C 1.81 Å", "log10_prefactor": 13.7}, {"step": "CHCHCHCHCCHCH* → CHCHCCHCHCHC* + H*", "rev-vdW-DF2": [-0.17, 0.56, 9.3, 10.1, 10.7], "r²SCAN+rVV10": [-0.25, 0.55, 9.3, 10.1, 10.7], "optB88-vdW": [-0.06, 0.67, 8.1, 9.1, 9.8], "RPBE": [-0.08, 0.64, 8.4, 9.4, 10.0], "bonds_at_the_saddle": "C–H 1.49 Å", "log10_prefactor": 15.0}, {"step": "CHCHCCHCHCHC* → CCHCHCHC* + C2H2*", "rev-vdW-DF2": [-0.16, 1.15, 1.5, 3.5, 5.0], "r²SCAN+rVV10": [-0.28, 1.15, 1.5, 3.5, 5.0], "optB88-vdW": [-0.13, 1.17, 1.3, 3.4, 4.9], "RPBE": [-0.19, 1.14, 1.6, 3.7, 5.1], "bonds_at_the_saddle": "C–C 2.00 Å", "log10_prefactor": 13.7}, {"step": "CHCCHCHCC* → CCCHCHCC* + H*", "rev-vdW-DF2": [0.78, 6.2, 7.5, 8.4], "r²SCAN+rVV10": [0.01, 0.75, 6.6, 7.8, 8.6], "optB88-vdW": [0.17, 0.86, 5.4, 6.8, 7.8], "RPBE": [0.17, 0.84, 5.6, 7.0, 8.0], "bonds_at_the_saddle": "C–H 1.56 Å", "log10_prefactor": 14.4}, {"step": "CCHCHCHC* → CHCHCHC* + C*", "rev-vdW-DF2": [-0.36, 1.26, 0.3, 2.6, 4.2], "r²SCAN+rVV10": [-0.42, 1.39, -1.1, 1.4, 3.2], "optB88-vdW": [-0.25, 1.26, 0.4, 2.6, 4.2], "RPBE": [-0.29, 1.15, 1.5, 3.5, 5.0], "bonds_at_the_saddle": "C–C 2.04 Å", "log10_prefactor": 13.7}, {"step": "CHCHCHC* → CCHCHC* + H*", "rev-vdW-DF2": [-0.41, 0.32, 11.2, 11.6, 12.0], "r²SCAN+rVV10": [-0.52, 0.28, 11.6, 12.0, 12.2], "optB88-vdW": [-0.32, 0.41, 10.3, 10.8, 11.3], "RPBE": [-0.34, 0.38, 10.6, 11.1, 11.5], "bonds_at_the_saddle": "C–H 1.48 Å", "log10_prefactor": 14.4}, {"step": "CCHCHC* → CHCHC* + C*", "rev-vdW-DF2": [0.09, 1.32, -0.6, 1.8, 3.5], "r²SCAN+rVV10": [-0.02, 1.3, -0.4, 1.9, 3.6], "optB88-vdW": [1.35, -0.9, 1.6, 3.3], "RPBE": [0.13, 1.38, -1.2, 1.3, 3.0], "bonds_at_the_saddle": "C–C 1.78 Å", "log10_prefactor": 13.4}, {"step": "CHCHC* → C2H2* + C*", "rev-vdW-DF2": [-1.18, 0.28, 10.6, 11.0, 11.3], "r²SCAN+rVV10": [-1.29, 0.26, 10.9, 11.2, 11.5], "optB88-vdW": [-1.09, 0.41, 9.1, 9.8, 10.3], "RPBE": [-1.07, 0.4, 9.3, 10.0, 10.4], "bonds_at_the_saddle": "C–C 1.74 Å", "log10_prefactor": 13.5}, {"step": "C2H2* → CHC* + H*", "times": "3", "rev-vdW-DF2": [0.09, 0.79, 6.3, 7.5, 8.4], "r²SCAN+rVV10": [-0.01, 0.75, 6.7, 7.9, 8.7], "optB88-vdW": [0.17, 0.86, 5.4, 6.9, 7.9], "RPBE": [0.16, 0.84, 5.7, 7.1, 8.1], "bonds_at_the_saddle": "C–H 1.54 Å", "log10_prefactor": 14.5}, {"step": "CHC* → C2* + H*", "times": "3", "rev-vdW-DF2": [0.84, 1.5, -1.5, 1.1, 2.9], "r²SCAN+rVV10": [0.73, 1.49, -1.4, 1.2, 3.0], "optB88-vdW": [0.82, 1.49, -1.4, 1.1, 3.0], "RPBE": [0.9, 1.55, -2.1, 0.6, 2.5], "bonds_at_the_saddle": "C–H 1.63 Å", "log10_prefactor": 14.3}, {"step": "C2* → 2 C*", "times": "3", "rev-vdW-DF2": [-1.88, 0.79, 4.3, 5.7, 6.7], "r²SCAN+rVV10": [-2.01, 0.79, 4.3, 5.7, 6.7], "optB88-vdW": [-1.68, 0.91, 3.0, 4.6, 5.8], "RPBE": [-1.75, 0.85, 3.7, 5.2, 6.3], "bonds_at_the_saddle": "C–C 1.80 Å", "log10_prefactor": 12.7}, {"step": "2 H* → H2*, with no saddle by assumption", "times": "19/2", "note": "Many starts of H2* fell apart as they relaxed on the learned potential PET-MAD, so the simulation lets it split and rejoin with no saddle, beside any path that has one. DFT didn't test that.", "reaction_energy_eV": {"rev-vdW-DF2": 0.99, "r²SCAN+rVV10": 1.2, "optB88-vdW": 0.89, "RPBE": 0.8}}, {"step": "H2* → H2(g)", "times": "19/2", "rev-vdW-DF2": [0.05, 0.05, 11.3, 11.2, 11.2], "r²SCAN+rVV10": [0.08, 0.08, 11.0, 11.0, 11.0], "optB88-vdW": [0.07, 0.07, 11.1, 11.1, 11.1], "RPBE": [-0.05, 0.0, 12.4, 12.1, 11.9], "log10_prefactor": 11.7}, {"step": "Rh* → Rh(s)", "reaction_energy_eV": {"rev-vdW-DF2": -0.83, "r²SCAN+rVV10": -0.84, "optB88-vdW": -0.76, "RPBE": -0.67}}]}, {"dose": "N2H4", "sum": "CCCHCHCC* + 15/2 N2H4(g) + 9 C* → 15 HCN(g) + 17/2 H2(g)", "steps": [{"step": "CCCHCHCC* → CCHCHCC* + C*", "rev-vdW-DF2": [-0.12, 1.32, 0.1, 2.5, 4.2], "r²SCAN+rVV10": [1.41, -0.8, 1.7, 3.5], "optB88-vdW": [-0.09, 1.33, 0.0, 2.4, 4.1], "RPBE": [-0.21, 1.23, 1.1, 3.3, 4.9], "bonds_at_the_saddle": "C–C 1.92 Å", "log10_prefactor": 14.1}, {"step": "CCHCHCC* → CCHCHC* + C*", "rev-vdW-DF2": [-1.08, 0.86, 3.5, 5.0, 6.1], "r²SCAN+rVV10": [-1.31, 0.79, 4.2, 5.6, 6.6], "optB88-vdW": [-0.9, 0.99, 2.1, 3.8, 5.1], "RPBE": [-0.89, 0.99, 2.1, 3.9, 5.1], "bonds_at_the_saddle": "C–C 1.81 Å", "log10_prefactor": 12.5}, {"step": "CCHCHC* → CHCHC* + C*", "values": "as above"}, {"step": "N2H4(g) → N2H4*", "times": "15/2", "rev-vdW-DF2": [-1.68, 0.0, 5.2, 5.1, 5.1], "r²SCAN+rVV10": [-1.89, 0.0, 5.2, 5.1, 5.1], "optB88-vdW": [-1.65, 0.0, 5.2, 5.1, 5.1], "RPBE": [-0.76, 0.0, 5.2, 5.1, 5.1]}, {"step": "CHCHC* → C2H2* + C*", "values": "as above"}, {"step": "N2H4* → NH2NH* + H*", "times": "15/2", "rev-vdW-DF2": [-0.39, 0.78, 6.8, 7.9, 8.7], "r²SCAN+rVV10": [-0.5, 0.8, 6.6, 7.7, 8.5], "optB88-vdW": [-0.36, 0.82, 6.4, 7.5, 8.4], "RPBE": [-0.23, 0.87, 5.8, 7.1, 8.0], "bonds_at_the_saddle": "N–H 1.52 Å", "log10_prefactor": 14.7}, {"step": "NH2NH* → NHNH* + H*", "times": "15/2", "rev-vdW-DF2": [-0.76, 0.62, 8.0, 8.9, 9.5], "r²SCAN+rVV10": [-0.84, 0.62, 8.0, 8.9, 9.5], "optB88-vdW": [-0.71, 0.68, 7.4, 8.4, 9.1], "RPBE": [-0.63, 0.73, 6.8, 7.9, 8.7], "bonds_at_the_saddle": "N–H 1.39 Å", "log10_prefactor": 14.3}, {"step": "C2H2* → CHC* + H*", "values": "as above"}, {"step": "NHNH* → 2 NH*", "times": "15/2", "rev-vdW-DF2": [-1.05, 0.84, 5.3, 6.8, 7.8], "r²SCAN+rVV10": [-1.18, 0.91, 4.7, 6.2, 7.3], "optB88-vdW": [-1.01, 0.8, 5.8, 7.1, 8.1], "RPBE": [-0.93, 0.84, 5.4, 6.8, 7.8], "bonds_at_the_saddle": "N–N 2.06 Å", "log10_prefactor": 14.2}, {"step": "CHC* → CH* + C*", "rev-vdW-DF2": [-0.84, 1.13, 1.2, 3.2, 4.6], "r²SCAN+rVV10": [-0.97, 1.11, 1.4, 3.4, 4.8], "optB88-vdW": [-0.72, 1.21, 0.3, 2.5, 4.0], "RPBE": [-0.74, 1.21, 0.4, 2.5, 4.1], "bonds_at_the_saddle": "C–C 1.92 Å", "log10_prefactor": 13.1}, {"step": "CH* → C* + H*", "rev-vdW-DF2": [-0.2, 0.64, 7.6, 8.6, 9.3], "r²SCAN+rVV10": [-0.31, 0.61, 8.0, 9.0, 9.6], "optB88-vdW": [-0.14, 0.74, 6.7, 7.8, 8.7], "RPBE": [0.73, 6.7, 7.9, 8.7], "bonds_at_the_saddle": "C–H 1.39 Å", "log10_prefactor": 14.3}, {"step": "NH* → H* + N*", "times": "15", "rev-vdW-DF2": [0.2, 1.38, 0.4, 2.7, 4.3], "r²SCAN+rVV10": [0.18, 1.46, -0.4, 2.0, 3.8], "optB88-vdW": [0.23, 1.43, -0.1, 2.3, 4.0], "RPBE": [0.2, 1.39, 0.3, 2.6, 4.3], "bonds_at_the_saddle": "N–H 1.49 Å", "log10_prefactor": 14.9}, {"step": "C* + N* → CN*", "times": "15", "rev-vdW-DF2": [0.56, 2.21, -10.8, -6.7, -3.8], "r²SCAN+rVV10": [0.61, 2.33, -12.1, -7.8, -4.7], "optB88-vdW": [0.42, 2.18, -10.5, -6.5, -3.6], "RPBE": [0.42, 2.14, -10.1, -6.1, -3.3], "bonds_at_the_saddle": "C–N 1.87 Å", "log10_prefactor": 12.7}, {"step": "CN* + H* → HCN*", "times": "15", "rev-vdW-DF2": [0.09, 0.72, 5.1, 6.4, 7.4], "r²SCAN+rVV10": [0.23, 0.79, 4.3, 5.8, 6.9], "optB88-vdW": [0.06, 0.73, 4.9, 6.3, 7.3], "RPBE": [0.06, 0.72, 5.1, 6.4, 7.4], "bonds_at_the_saddle": "C–H 1.50 Å", "log10_prefactor": 12.7}, {"step": "HCN* → HCN(g)", "times": "15", "rev-vdW-DF2": [2.2, 2.2, -6.0, -2.0, 0.8], "r²SCAN+rVV10": [2.47, 2.47, -8.9, -4.4, -1.2], "optB88-vdW": [2.07, 2.07, -4.7, -0.9, 1.7], "RPBE": [1.39, 1.39, 2.6, 5.1, 6.8], "log10_prefactor": 17.3}, {"step": "2 H* → H2*, with no saddle by assumption", "times": "17/2", "values": "as above"}, {"step": "H2* → H2(g)", "times": "17/2", "values": "as above"}]}]}, "competing_reactions": {"fastest_steps_of_each_reactant_and_ligand": {"Rh(EtCp)(cod)*": [{"step": "Rh(EtCp)(cod)* → Rh(cyclo[CH2CH2CHCHCH2CHCHCH])(EtCp)* + H*", "values": "as above"}, {"step": "Rh(EtCp)(cod)* → Rh(cyclo[C(CHCH3)CHCHCHCH])(cod)* + H*", "rev-vdW-DF2": [-2.05, 0.23, 11.4, 11.6, 11.8], "r²SCAN+rVV10": [-2.38, 0.18, 11.9, 12.1, 12.2], "optB88-vdW": [-1.89, 0.33, 10.4, 10.8, 11.1], "RPBE": [-0.5, 0.35, 10.1, 10.6, 11.0], "bonds_at_the_saddle": "C–H 1.39 Å", "log10_prefactor": 13.7}, {"step": "Rh(EtCp)(cod)* → Rh(cyclo[CCH2CH2CHCHCH2CH2CH])(EtCp)* + H*", "note": "Its top isn't a converged saddle, but is held where a learned potential's was. In DFT further bonds parted beyond its top.", "rev-vdW-DF2": [-2.15, 11.2, 11.4, 11.5], "r²SCAN+rVV10": [-2.52, 0.1, 11.3, 11.5, 11.6], "optB88-vdW": [-2.0, 0.12, 11.1, 11.3, 11.5], "RPBE": [-0.84, 0.06, 11.7, 11.8, 11.9], "log10_prefactor": 12.4}, {"step": "Rh(EtCp)(cod)* → Rh(EtCp)(cod)(g)", "rev-vdW-DF2": [1.96, 1.96, -3.4, 0.3, 2.8], "r²SCAN+rVV10": [2.43, 2.43, -8.3, -3.7, -0.6], "optB88-vdW": [1.99, 1.99, -3.6, 0.1, 2.7], "RPBE": [-0.12, 0.0, 13.0, 13.1, 13.1], "log10_prefactor": 17.6}], "N2H4*": [{"step": "N2H4* → 2 NH2*", "rev-vdW-DF2": [-1.85, 0.42, 9.9, 10.6, 11.0], "r²SCAN+rVV10": [-2.01, 0.52, 8.8, 9.7, 10.3], "optB88-vdW": [-1.88, 0.37, 10.5, 11.0, 11.4], "RPBE": [-1.78, 0.36, 10.5, 11.0, 11.4], "bonds_at_the_saddle": "N–N 1.99 Å", "log10_prefactor": 14.2}, {"step": "N2H4* → NH2NH* + H*", "values": "as above"}, {"step": "N2H4* → N2H4(g)", "rev-vdW-DF2": [1.68, 1.68, 0.0, 3.0, 5.0], "r²SCAN+rVV10": [1.89, 1.89, -2.2, 1.1, 3.4], "optB88-vdW": [1.65, 1.65, 0.3, 3.2, 5.2], "RPBE": [0.76, 0.76, 9.9, 11.1, 11.9], "log10_prefactor": 17.7}], "(EtCp)*": [{"step": "(EtCp)* → cyclo[C(CHCH3)CHCHCHCH]* + H*", "rev-vdW-DF2": [-0.44, 0.23, 11.0, 11.3, 11.4], "r²SCAN+rVV10": [-0.57, 0.17, 11.7, 11.8, 11.9], "optB88-vdW": [-0.4, 0.3, 10.3, 10.6, 10.9], "RPBE": [-0.15, 0.46, 8.5, 9.2, 9.7], "bonds_at_the_saddle": "C–H 1.39 Å", "log10_prefactor": 13.2}], "cod*": [{"step": "cod* → cyclo[CH2CH2CHCHCH2CHCHCH]* + H*", "rev-vdW-DF2": [-0.54, 0.13, 12.2, 12.3, 12.3], "r²SCAN+rVV10": [-0.64, 0.08, 12.7, 12.7, 12.7], "optB88-vdW": [-0.49, 0.21, 11.4, 11.6, 11.8], "RPBE": [-0.41, 0.23, 11.1, 11.4, 11.6], "bonds_at_the_saddle": "C–H 1.36 Å", "log10_prefactor": 13.4}, {"step": "cod* → cyclo[CCH2CH2CHCHCH2CH2CH]* + H*", "rev-vdW-DF2": [-0.37, 0.37, 10.5, 10.9, 11.1], "r²SCAN+rVV10": [-0.52, 0.25, 11.7, 11.9, 12.0], "optB88-vdW": [-0.24, 0.53, 8.7, 9.4, 9.9], "RPBE": [-0.18, 0.58, 8.2, 9.0, 9.5], "bonds_at_the_saddle": "C–H 1.48 Å", "log10_prefactor": 14.1}, {"step": "cod* → cod(g)", "rev-vdW-DF2": [2.36, 2.36, -7.3, -2.9, 0.2], "r²SCAN+rVV10": [2.82, 2.82, -12.2, -6.9, -3.2], "optB88-vdW": [2.28, 2.28, -6.4, -2.1, 0.9], "RPBE": [0.3, 0.3, 13.0, 13.1, 13.1], "log10_prefactor": 17.9}]}, "the_precursor_alone": {"about": "One dose and purge of the precursor on the clean face at 400 °C, in rev-vdW-DF2's simulation.", "gases_given_off_less_taken_up_per_nm2": {"H2(g)": 9.6, "Rh(EtCp)(cod)(g)": -1.2, "C2H2(g)": 0.0069}, "left_on_each_nm2": {"C*": 2.9, "CCCHCHCC*": 1.8, "CCHCHCC*": 0.76}, "one_of_its_routes": "Rh(EtCp)(cod)(g) → Rh(s) + CCCHCHCC* + CCHCHCC* + 17/2 H2(g) + 4 C*", "steps": [{"step": "Rh(EtCp)(cod)(g) → Rh(EtCp)(cod)*", "values": "as above"}, {"step": "Rh(EtCp)(cod)* → Rh(cyclo[CH2CH2CHCHCH2CHCHCH])(EtCp)* + H*", "values": "as above"}, {"step": "Rh(cyclo[CH2CH2CHCHCH2CHCHCH])(EtCp)* → Rh(EtCp)* + cyclo[CH2CH2CHCHCH2CHCHCH]*", "values": "as above"}, {"step": "cyclo[CH2CH2CHCHCH2CHCHCH]* → cyclo[CH2CHCHCH2CHCHCHCH]* + H*", "values": "as above"}, {"step": "cyclo[CH2CHCHCH2CHCHCHCH]* → cyclo[CH2CHCHCHCHCHCHCH]* + H*", "values": "as above"}, {"step": "cyclo[CH2CHCHCHCHCHCHCH]* → cyclo[CCHCH2CHCHCHCHCH]* + H*", "values": "as above"}, {"step": "Rh(EtCp)* → Rh(cyclo[C(CHCH3)CHCHCHCH])* + H*", "values": "as above"}, {"step": "cyclo[CCHCH2CHCHCHCHCH]* → cyclo[CCCH2CHCHCHCHCH]* + H*", "values": "as above"}, {"step": "Rh(cyclo[C(CHCH3)CHCHCHCH])* → Rh* + cyclo[C(CHCH3)CHCHCHCH]*", "values": "as above"}, {"step": "cyclo[CCCH2CHCHCHCHCH]* → cyclo[CCCH2CHCCHCHCH]* + H*", "values": "as above"}, {"step": "cyclo[CCCH2CHCCHCHCH]* → cyclo[CCCHCHCCHCHCH]* + H*", "values": "as above"}, {"step": "cyclo[CCCHCHCCHCHCH]* → CHCHCCCHCHCCH*", "values": "as above"}, {"step": "cyclo[C(CHCH3)CHCHCHCH]* → cyclo[C(CHCH2)CHCHCHCH]* + H*", "values": "as above"}, {"step": "cyclo[C(CHCH2)CHCHCHCH]* → cyclo[C(CHCH)CHCHCHCH]* + H*", "values": "as above"}, {"step": "cyclo[C(CHCH)CHCHCHCH]* → CHCHCHCHCCHCH*", "values": "as above"}, {"step": "CHCHCCCHCHCCH* → CHCCHCHCC* + C2H2*", "values": "as above"}, {"step": "CHCHCHCHCCHCH* → CHCHCCHCHCHC* + H*", "values": "as above"}, {"step": "CHCHCCHCHCHC* → CCHCHCHC* + C2H2*", "values": "as above"}, {"step": "CHCCHCHCC* → CCCHCHCC* + H*", "values": "as above"}, {"step": "CCHCHCHC* → CHCHCHC* + C*", "values": "as above"}, {"step": "CHCHCHC* → CCHCHC* + H*", "values": "as above"}, {"step": "C2H2* → CHC* + H*", "times": "2", "values": "as above"}, {"step": "CHC* → C2* + H*", "times": "2", "values": "as above"}, {"step": "C2* → 2 C*", "times": "2", "values": "as above"}, {"step": "CCHCHC* + C* → CCHCHCC*", "rev-vdW-DF2": [1.08, 1.94, -7.7, -4.1, -1.5], "r²SCAN+rVV10": [1.31, 2.1, -9.3, -5.5, -2.7], "optB88-vdW": [0.9, 1.89, -7.1, -3.6, -1.1], "RPBE": [0.89, 1.88, -7.0, -3.5, -1.1], "bonds_at_the_saddle": "C–C 1.81 Å", "log10_prefactor": 13.0}, {"step": "2 H* → H2*, with no saddle by assumption", "times": "17/2", "values": "as above"}, {"step": "H2* → H2(g)", "times": "17/2", "values": "as above"}, {"step": "Rh* → Rh(s)", "values": "as above"}]}, "by_thermodynamics": {"about": "Each reactant's most favourable overall reaction by itself or with the film, whatever its rate, among the calculated solids and this network's gases, by rev-vdW-DF2's free energy at 300 °C.", "Rh(EtCp)(cod)": {"reaction": "Rh(EtCp)(cod)(g) → Rh(s) + 39/4 C(s) + 21/4 CH4(g)", "electronic energy, and free energy at 200, 300 and 400 °C with each gas at 1 bar, in eV": {"rev-vdW-DF2": [-5.4, -8.44, -9.0, -9.54], "r²SCAN+rVV10": [-5.55, -8.59, -9.15, -9.69], "optB88-vdW": [-5.59, -8.63, -9.19, -9.73], "RPBE": [-4.87, -7.9, -8.46, -9.0]}, "agreement": "The functionals agree on the sign at 300 °C, where they differ by up to 0.73 eV, or 8% of its mean size."}, "N2H4": {"reaction": "N2H4(g) → 2 H2(g) + N2(g)", "electronic energy, and free energy at 200, 300 and 400 °C with each gas at 1 bar, in eV": {"rev-vdW-DF2": [-0.21, -1.88, -2.13, -2.38], "r²SCAN+rVV10": [-0.06, -1.73, -1.98, -2.23], "optB88-vdW": [-0.34, -2.0, -2.25, -2.51], "RPBE": [-0.4, -2.07, -2.32, -2.57]}, "agreement": "The functionals agree on the sign at 300 °C, where they differ by up to 0.34 eV, or 16% of its mean size."}}, "decomposition_in_the_gas": {"method": "Single points in Gaussian bases in our DFT code, on PBE0-D3(BJ) structures, for the single steps that a search with the learned potential OrbMol-v2 found likeliest. Saddles have transition-state theory's rates, and bonds that break without one a ceiling, from rejoining at every collision. The rates are for 10 Pa of the vapour in 100 Pa of N2, and are forward ones alone, so less is lost where the products rejoin. Surfaces, chains and routes of several steps aren't counted, and can be far faster. Against 5 measured rates of silanes' and aluminium alkyls' eliminations at high pressure, the rates were off by a mean factor of 18.1 in ωB97M-V, 19.8 in PBE0-D3(BJ) and 86.0 in r²SCAN-D4. As free-energy barriers, in ωB97M-V, 8 differences between them of over 0.2 eV (0.68 on average) were 29% off, and 100% had the right sign. So ωB97M-V missed our pass mark (tenfold, with differences under 50% off and 85% right in sign). No transition metal's rate was checked, nor the slowing at low pressure. These rates aren't in the simulation.", "Rh(EtCp)(cod)": {"fastest_at_400_°C": "Rh(EtCp)(cod) → Rh(EtCp) + cod", "doubts": ["A cyclic diene can pass its hydrogens to the metal and on to another ligand, or lose them as H2, in several steps, which the total lacks.", "Some of these results are doubtful; see the notes after them."], "log10 of a ceiling on the calculated channels' forward rate per second at 200, 300 and 400 °C": {"ωB97M-V": [-15.5, -9.0, -4.5], "PBE0-D3(BJ)": [-16.2, -10.0, -5.5], "r²SCAN-D4": [-12.9, -7.2, -3.3], "ωB97M(2)": [-18.1, -11.7, -7.0]}, "notes_on_the_results": {"doubts": ["The fastest channel, Rh(EtCp)(cod) → Rh(EtCp) + cod, needs a change of spin, so its real rate may be lower by many powers of ten.", "ωB97M-V's energy of Rh(EtCp)(cod) → Rh(EtCp) + cod is 54 kJ/mol below CCSD(T)'s 402 (both electronic), so the main value is unsure."]}}, "N2H4": {"fastest_at_400_°C": "N2H4 → 2 NH2", "doubts": ["The total lacks N2H4 → NHNH + H2, which has no rate but may be faster."], "log10 of a ceiling on the calculated channels' forward rate per second at 200, 300 and 400 °C": {"ωB97M-V": [-16.7, -11.6, -8.0], "PBE0-D3(BJ)": [-16.1, -11.1, -7.6], "r²SCAN-D4": [-13.5, -9.0, -5.9], "ωB97M(2)": [-16.8, -11.7, -8.1], "CCSD(T)": [-15.6, -10.7, -7.3]}}}}, "simulated_growth": {"about": "Simulated every 25 °C. Growth is the metal's atoms a nm² in the last cycle, and counts from 0.15. It's unlimited, as in chemical vapour deposition, if it's over 30 or if a dose of the precursor by itself still deposits over a quarter as much after 200 to 1,900 s of it, on the shared steps, which lack any traps or routes that this cycle's add. That deposit may then still be changing, by tenfold or more. What one reactant deposits otherwise is named at about that share, and etching is a net loss of the metal. Such rates assume an endless supply of gas. Self-limited growth needn't be saturated, since the cycle may clear the residues that stop a reactant by itself. A window is where growth is self-limited, the metal's share of the deposit is within 9 at.% of the film's, the precursor doesn't go on depositing with its residues, and no foreign solid is named. One is named only if it's favoured at the end of every dose (in unlimited growth, of the precursor's), among the elements and the incomplete set of compounds, nearly all binary, that were calculated. The face also has to hold over one atom a nm² of each of its foreign elements, even if only in whole ligands, so a solid may be favoured within a window too. Of several, the one that gains most for each of its atoms is named, though another may be more stable. Where the cycles swing, and no solid passes that test in all of them, one that passes it in over half of them is named. All four functionals put every checked deposition from a halide, a carbonyl or RuO4 too far uphill, by about half of its enthalpy's mean size, so a lack of growth, or etching, may be false even where they agree.", "doubt": "The precursor's carbon has no sink in the model's main runs, so any that stays shuts the face, and limits the growth by assumption. A lack of deposition by the precursor alone, or a window's upper end, is therefore no sign that it's stable. In the other limit, if its carbon can also become graphite with no barrier, which may be too easy, the precursor alone first goes on depositing at 275 °C in rev-vdW-DF2. Only bare C atoms and chains become graphite, so any other fragments can jam the face, and delay that by over 100 K. At 375 to 425 °C in rev-vdW-DF2; 375 to 425 °C in optB88-vdW the cycles don't settle, but swing, and their mean is given. Such swings need the model's uniform layer, and may not be real.", "rev-vdW-DF2": {"outcomes": {"50 to 375 °C": "no growth of Rh, with solid C favoured", "400 °C": "self-limited growth, with solid C favoured", "425 to 650 °C": "self-limited growth"}, "°C": [100, 150, 200, 250, 300, 350, 400], "Rh in a cycle": [0, 0, 0, 0, 0, 0.0063, 0.19], "Rh from the precursor alone, with no sink for its carbon": [0, 0, 0, 0, 0, 0, 0], "Rh from the precursor alone, if its residues can form solids, and its carbon graphite, with no barrier": [0, 0, 0.0061, 0.029, 1.7, 2.6, 14], "still_changing_in_the_last_cycle": "350 °C", "where_the_layer_swings_from_cycle_to_cycle_so_that_the_last_ones'_mean_is_given": "375 to 425 °C", "C left in broken ligands by its first dose": [23, 23, 23, 23, 22, 19, 17], "at_375_°C_where_the_cycles_give_no_growth": {"left_on_each_nm2": {"C*": 6.3, "N*": 5.3, "CCCHCHCC*": 0.077}}}, "r²SCAN+rVV10": {"outcomes": {"50 °C": "no growth of Rh", "75 to 400 °C": "no growth of Rh, with solid C favoured", "425 to 650 °C": "self-limited growth"}, "°C": [100, 150, 200, 250, 300, 350, 400], "Rh in a cycle": [0, 0, 0, 0, 0, 0.0071, 0.073], "Rh from the precursor alone, with no sink for its carbon": [0, 0, 0, 0, 0, 0, 0], "Rh from the precursor alone, if its residues can form solids, and its carbon graphite, with no barrier": [0, 0, 0, 0, 0, 1.8, 2.7], "C left in broken ligands by its first dose": [23, 23, 23, 23, 22, 20, 18], "at_400_°C_where_the_cycles_give_no_growth": {"left_on_each_nm2": {"C*": 6.5, "N*": 6.1, "CCCHCHCC*": 0.36, "CCHCHC*": 0.077}, "most_limiting_step": "C* + N* → CN*, in the dose and purge of N2H4. Its barrier on the bare face is 2.33 eV. Made ten times faster both ways, it raises the growth a few cycles later from 0.073 to 0.39, the most of 53 tried that pile up no residue. Over the last 20 of 200 more cycles the mean growth is 0.39 with that haste, and 0.073 without."}}, "optB88-vdW": {"outcomes": {"50 °C": "no growth of Rh", "75 to 375 °C": "no growth of Rh, with solid C favoured", "400 °C": "self-limited growth, with solid C favoured", "425 to 650 °C": "self-limited growth"}, "°C": [100, 150, 200, 250, 300, 350, 400], "Rh in a cycle": [0, 0, 0, 0, 0, 0, 0.18], "Rh from the precursor alone, with no sink for its carbon": [0, 0, 0, 0, 0, 0, 0], "Rh from the precursor alone, if its residues can form solids, and its carbon graphite, with no barrier": [0, 0, 0, 0.016, 1.9, 2.7, 11], "where_the_layer_swings_from_cycle_to_cycle_so_that_the_last_ones'_mean_is_given": "375 to 425 °C", "C left in broken ligands by its first dose": [23, 23, 23, 23, 23, 21, 19], "at_375_°C_where_the_cycles_give_no_growth": {"left_on_each_nm2": {"C*": 6.4, "N*": 3.2, "CCCHCHCC*": 0.09}}}, "RPBE": {"outcomes": {"50 to 650 °C": "no growth of Rh"}, "°C": [100, 150, 200, 250, 300, 350, 400], "Rh in a cycle": [0, 0, 0, 0, 0, 0, 0], "Rh from the precursor alone, with no sink for its carbon": [0, 0, 0, 0, 0, 0, 0], "Rh from the precursor alone, if its residues can form solids, and its carbon graphite, with no barrier": [0, 0, 0, 0, 0, 0, 0], "C left in broken ligands by its first dose": [0.031, 0.051, 0.087, 0.13, 0.18, 0.26, 0.43], "at_400_°C_where_the_cycles_give_no_growth": {"left_on_each_nm2": {"C*": 2.7, "N*": 1.0}, "most_limiting_step": "C* + N* → CN*, in the dose and purge of N2H4. Its barrier on the bare face is 2.14 eV. Made ten times faster both ways, it raises the growth a few cycles later from 0.0044 to 0.0078, the most of 65 tried that pile up no residue. Over the last 20 of 200 more cycles the mean growth is 0.01 with that haste, and 0.0044 without."}}, "rev-vdW-DF2, if every adsorbate crowds every other": {"50 to 425 °C": "no growth of Rh, with solid C favoured", "450 to 475 °C": "self-limited growth, with solid C favoured", "500 to 650 °C": "self-limited growth"}}, "one_simulated_cycle": {"about": "The mean of the last 42 of the 100 cycles, which swing, of rev-vdW-DF2's simulation at 400 °C, on each nm². Only the largest amounts are given.", "doses": [{"dose": "Rh(EtCp)(cod)", "gases_given_off_less_taken_up": {"H2(g)": 1.7, "N2(g)": 0.46, "Rh(EtCp)(cod)(g)": -0.19}, "left_after_its_purge": {"C*": 6.6, "N*": 2.7, "CCCHCHCC*": 0.47}}, {"dose": "N2H4", "gases_given_off_less_taken_up": {"H2(g)": 180000, "N2H4(g)": -88000, "N2(g)": 88000, "NH3(g)": 49, "HCN(g)": 2.9, "NHNH(g)": 0.062}, "left_after_its_purge": {"C*": 5.5, "N*": 3.6, "CCCHCHCC*": 0.2}}]}, "simulated_window_up_to_400_°C": {"rev-vdW-DF2": "none", "r²SCAN+rVV10": "none", "optB88-vdW": "none", "RPBE": "none", "agreement": "No functional has one.", "rev-vdW-DF2, if every adsorbate crowds every other": "none", "self-limited growth, without the window's other conditions": {"rev-vdW-DF2": "400 °C", "r²SCAN+rVV10": "none", "optB88-vdW": "400 °C", "RPBE": "none"}}}